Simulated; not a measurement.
{"formula": "CaBiGaO4", "space_group": "Cmcm", "property": "effective masses", "method": {"name": "r²SCAN without spin–orbit coupling or phonons, as the bare bands' conductivity masses, averaged over each edge's carriers at 300 K", "program": "The DFT code and BoltzTraP2 26.3.1", "known_error": "Without spin–orbit coupling, masses in compounds of Tl, Pb, Bi, Po or At can be far off, and in our tests on two lead chalcogenides were about four times the measured ones or more."}, "notes": ["A carrier's mass is the harmonic mean over directions.", "The distance to the next band is the least at one k-point, among the states within 0.1 eV of the edge.", "Spin–orbit coupling on its heavy atoms can change the masses markedly.", "Coordinates of k are in the reciprocal axes of the conventional cell.", "The remaining notes are on the crystal's structure and ground state.", "With spin–orbit coupling a gap in r²SCAN is usually too narrow, so it needn't be nearer the real one than the gap without."], "structure": {"cell": {"a": 5.982, "b": 9.506, "c": 7.25}, "sites": [["Ca", "4a", 0, 0, 0], ["Bi", "4c", 0, 0.3312, 0.25], ["Ga", "4c", 0, 0.6508, 0.25], ["O", "8f", 0, 0.2415, 0.5453], ["O", "8g", 0.2301, 0.5118, 0.25]], "relaxed_in": "r²SCAN", "starting_structure": "a calculated one from the Alexandria database"}, "values": {"electron_mass_mₑ": 0.77, "electron_masses_by_direction_mₑ": {"along b": 0.55, "along c": 0.65, "along a": 1.9}, "electron_density_of_states_mass_mₑ": 0.89, "effective_density_of_conduction_states_at_300_K_per_cm3": 2.1e+19, "conduction_bottom_at": "zone-boundary point k = (0, 1, 0)", "distance_to_the_next_conduction_band_eV": 0.73, "hole_mass_mₑ": 0.96, "hole_masses_by_direction_mₑ": {"along c": 0.37, "along b": 2.8, "along a": 9.2}, "hole_density_of_states_mass_mₑ": 3.8, "effective_density_of_valence_states_at_300_K_per_cm3": 1.8e+20, "valence_top_at": "near k = (0.03, 0.98, 0.46)", "distance_to_the_next_valence_band_eV": 0.0}, "ground_state": {"method": "r²SCAN", "program": "dft", "energy_above_hull_meV_per_atom": 92, "magnetic_order": "none"}, "notes_on_the_results": {"notes": ["The remaining notes are on the crystal's structure and ground state.", "Without spin–orbit coupling, a wide gap in r²SCAN of an oxide of Bi is typically within about 10% of the measured edge of absorption."]}, "run_times": {"this_property": ["r²SCAN single point with band energies, 2 runs (14 atoms, 48 k-points): 8 s (bands at 1 k-point) and 15 s (bands at 52 k-points) on 4 vCPUs (AMD EPYC).", "r²SCAN single point with band energies, 5 runs (14 atoms, 48 k-points): from 11 s (bands at 260 k-points) to 15 s (bands at 236 k-points) on 16 vCPUs (AMD EPYC), summing to 65 s.", "BoltzTraP2, band interpolation and Boltzmann transport (14 atoms, 3 bands, 744 irreducible k-points): 18 s on 4 vCPUs (AMD EPYC).", "Together these used 20 vCPU-minutes."]}}